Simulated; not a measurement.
{"material": "amorphous Tb₁O₀.₉₁N₀.₃₉ on GaAs", "family": "amorphous insulators on silicon, germanium and other cubic channels", "design": {"channel": "GaAs", "host": "Tb", "guest": null, "share": 0.5, "nitrogen": 0.3}, "what": "one periodic stack of partly crystallised Tb₁O₀.₉₁N₀.₃₉ and GaAs(001), with two interfaces", "formula": "Ga48Tb54As40N24O57", "method": "A stack is periodic, with two abrupt interfaces on GaAs(001), and has no native oxide, interlayer, hydrogen or fixed charge. Both of the channel's faces end in Ga. The insulator has just enough extra anions to take the electrons of the faces' cut bonds. The insulator was melted and quenched between the faces by the learned potential PET-MAD, with every mass set to 25 u, under restraints that keep the channel whole, its back bonds free of anions, the anions apart and the film unpolarised. Then r²SCAN relaxed it for up to about eight steps at one k-point, with the channel's inner planes held, and lined up the two sides by the potentials at their atoms. The insulator's edges are medians over 6 cells of the glass alone, which PET-MAD quenched and r²SCAN relaxed. They are from PBE0 with 1/ε∞ of exact exchange, in one snapshot of PET-MAD's zero-point and 300 K vibrations. The channel's edges are HSE06's at r²SCAN's lattice, with the valence edge raised as spin–orbit coupling raises r²SCAN's. The code is our DFT code, but for the channel's lattice and spin–orbit shift and the glass's ε∞, which are VASP's.", "check_against_measurements": {"summary": "This method failed its check, against internal photoemission from one group on 12 channels and photoemission from seven groups on silicon. Between channels, a change in the insulator's conduction edge over the channel's valence edge was 0.68 eV off (root mean square), where 0.5 was allowed and predicting no change gives 0.70. A change of insulator was 0.69 eV off for electrons, against 0.64, and 0.87 for holes, against 0.92. Without silica, both were about twice as far off as predicting no change. Against internal photoemission, the conduction edges of insulators other than silica lay 0.5 eV too low on silicon, on average, and 0.5 eV too high on germanium. Barriers for holes were 0.7 eV too high on average, and Al₂O₃'s and HfO₂'s on silicon 0.9 to 2.3 eV too high. Nine of the alloy channels weren't compared, SiGe among them. The channel's gap, which the barrier for electrons subtracts, is unchecked, as are the density, the permittivity and the bonds.", "properties": {}}, "known_limit": "Where our DFT code holds a lanthanide's 4f shell in the core, it uses pslibrary's PAW files with an added f projector. That projector was set by agreement with VASP, so a repeat in VASP isn't wholly independent.", "caveats": ["The potential feels no long-range field, and it sets where the ions near the interface end up, and so the interface's dipole. Melting eight pairs again in r²SCAN moved their mean barriers by up to 0.7 eV, and the standard errors leave that out.", "A stack has a gap if r²SCAN gives it over 0.3 eV at its one k-point. The others are averaged in, and the mean is unsound if they are the majority.", "The learned potential treated Tb as Y. DFT has Tb with its 4f shell in the core, so the edges leave out any 4f levels.", "By our own rule, a cell is partly crystallised if its cations' strongest Bragg peak is over half a perfect crystal's. Glassy ones have 0.15 to 0.4 of it, and some lie between.", "The hybrid's gaps of these glasses can miss those of real films by about 2 eV either way. Silica's is 9.9 eV against a measured 8.9 (Afanas'ev and Stesmans, 2000)."], "this_stack": {"electron_barrier_ev": 1.167, "hole_barrier_ev": 0.798, "r2scan_gap_at_one_k_point_ev": 1.501}, "mean_of_all_stacks": {"electron_barrier_ev": 1.064, "hole_barrier_ev": 0.901, "percent_with_a_gap": 80.0}, "partly_crystallised": true, "strongest_bragg_peak_of_the_cations": 0.625, "mean_atom_of_the_channel_faces": {"bonds_to_insulator_anions": 1.875, "bonds_to_insulator_cations": 0.062, "bonds_along_the_face": 0.0, "share_with_under_four_bonds": 0.188}, "largest_force_left_ev_angstrom": 0.12, "quench_ps": 13.8, "structure_from_learned_potential": {"lattice_angstrom": [[11.336, 0.0, 0.0], [0.0, 11.336, 0.0], [0.0, 0.0, 32.329]], "sites_fractional": [["Ga", 0.9976, 0.0056, 0.4377], ["Ga", 0.2212, 0.1886, 0.4617], ["Ga", 0.9752, 0.4781, 0.4161], ["Ga", 0.2909, 0.7797, 0.4453], ["Ga", 0.4704, 0.9879, 0.442], ["Ga", 0.7724, 0.2847, 0.4493], ["Ga", 0.5104, 0.5, 0.4339], ["Ga", 0.7759, 0.7992, 0.4449], ["As", 0.1431, 0.3662, 0.3991], ["As", 0.3591, 0.1276, 0.3997], ["As", 0.1313, 0.8706, 0.3979], ["As", 0.3759, 0.6279, 0.3959], ["As", 0.633, 0.3688, 0.3959], ["As", 0.8707, 0.1373, 0.3978], ["As", 0.6273, 0.8866, 0.3984], ["As", 0.8726, 0.6469, 0.3918], ["Ga", 0.0028, 0.2514, 0.3522], ["Ga", 0.2499, 0.0003, 0.3524], ["Ga", 0.0096, 0.7556, 0.3493], ["Ga", 0.2495, 0.4999, 0.3509], ["Ga", 0.4939, 0.2445, 0.3531], ["Ga", 0.7518, 0.0062, 0.3523], ["Ga", 0.5053, 0.7543, 0.3522], ["Ga", 0.7498, 0.5023, 0.3503], ["As", 0.125, 0.125, 0.3068], ["As", 0.375, 0.375, 0.3068], ["As", 0.125, 0.625, 0.3068], ["As", 0.375, 0.875, 0.3068], ["As", 0.625, 0.125, 0.3068], ["As", 0.875, 0.375, 0.3068], ["As", 0.625, 0.625, 0.3068], ["As", 0.875, 0.875, 0.3068], ["Ga", 0.0, 0.0, 0.263], ["Ga", 0.25, 0.25, 0.263], ["Ga", 0.0, 0.5, 0.263], ["Ga", 0.25, 0.75, 0.263], ["Ga", 0.5, 0.0, 0.263], ["Ga", 0.75, 0.25, 0.263], ["Ga", 0.5, 0.5, 0.263], ["Ga", 0.75, 0.75, 0.263], ["As", 0.125, 0.375, 0.2192], ["As", 0.375, 0.125, 0.2192], ["As", 0.125, 0.875, 0.2192], ["As", 0.375, 0.625, 0.2192], ["As", 0.625, 0.375, 0.2192], ["As", 0.875, 0.125, 0.2192], ["As", 0.625, 0.875, 0.2192], ["As", 0.875, 0.625, 0.2192], ["Ga", 0.0, 0.25, 0.1753], ["Ga", 0.25, 0.0, 0.1753], ["Ga", 0.0, 0.75, 0.1753], ["Ga", 0.25, 0.5, 0.1753], ["Ga", 0.5, 0.25, 0.1753], ["Ga", 0.75, 0.0, 0.1753], ["Ga", 0.5, 0.75, 0.1753], ["Ga", 0.75, 0.5, 0.1753], ["As", 0.125, 0.125, 0.1315], ["As", 0.375, 0.375, 0.1315], ["As", 0.125, 0.625, 0.1315], ["As", 0.375, 0.875, 0.1315], ["As", 0.625, 0.125, 0.1315], ["As", 0.875, 0.375, 0.1315], ["As", 0.625, 0.625, 0.1315], ["As", 0.875, 0.875, 0.1315], ["Ga", 0.0053, 0.9979, 0.0857], ["Ga", 0.2465, 0.2523, 0.0886], ["Ga", 0.9943, 0.5087, 0.0877], ["Ga", 0.2524, 0.7468, 0.0866], ["Ga", 0.4966, 0.0077, 0.0877], ["Ga", 0.7498, 0.2477, 0.0869], ["Ga", 0.4996, 0.5019, 0.0857], ["Ga", 0.7464, 0.7544, 0.088], ["As", 0.1295, 0.3906, 0.0462], ["As", 0.3639, 0.1274, 0.0433], ["As", 0.1244, 0.8591, 0.0406], ["As", 0.3794, 0.6327, 0.038], ["As", 0.6162, 0.3657, 0.0417], ["As", 0.8864, 0.1344, 0.0419], ["As", 0.631, 0.8903, 0.044], ["As", 0.8634, 0.63, 0.0417], ["Ga", 0.9873, 0.2972, 0.002], ["Ga", 0.2575, 0.979, 0.9993], ["Ga", 0.9767, 0.7585, 0.9937], ["Ga", 0.2507, 0.5013, 0.9963], ["Ga", 0.4699, 0.2642, 0.9958], ["Ga", 0.7782, 0.9941, 0.9973], ["Ga", 0.4868, 0.7901, 0.9999], ["Ga", 0.7511, 0.4815, 0.001], ["N", 0.7657, 0.6908, 0.4884], ["N", 0.4852, 0.5064, 0.4902], ["O", 0.1047, 0.2234, 0.8091], ["O", 0.8811, 0.4048, 0.9787], ["Tb", 0.4707, 0.7809, 0.8887], ["Tb", 0.2192, 0.3538, 0.8337], ["Tb", 0.5026, 0.4703, 0.9275], ["O", 0.6237, 0.6733, 0.8772], ["Tb", 0.8065, 0.8097, 0.5536], ["Tb", 0.0381, 0.0152, 0.5335], ["Tb", 0.733, 0.2603, 0.6757], ["Tb", 0.5604, 0.6994, 0.5086], ["Tb", 0.9755, 0.4889, 0.688], ["Tb", 0.7785, 0.7409, 0.6788], ["Tb", 0.873, 0.8988, 0.7698], ["N", 0.9827, 0.0165, 0.8809], ["O", 0.613, 0.111, 0.6635], ["Tb", 0.8102, 0.5048, 0.511], ["N", 0.548, 0.3964, 0.8685], ["Tb", 0.4492, 0.9654, 0.5387], ["Tb", 0.9947, 0.8224, 0.8813], ["O", 0.8668, 0.4404, 0.5774], ["N", 0.1483, 0.9439, 0.6697], ["Tb", 0.7598, 0.465, 0.7494], ["Tb", 0.7555, 0.6978, 0.8298], ["Tb", 0.2584, 0.2258, 0.9388], ["Tb", 0.7148, 0.1784, 0.7844], ["N", 0.7275, 0.2656, 0.5055], ["O", 0.177, 0.0542, 0.9575], ["O", 0.9354, 0.558, 0.7498], ["Tb", 0.5076, 0.2777, 0.5176], ["O", 0.5735, 0.7921, 0.9507], ["O", 0.1688, 0.957, 0.7897], ["Tb", 0.2667, 0.0044, 0.6199], ["O", 0.2044, 0.6785, 0.614], ["O", 0.0229, 0.8084, 0.5438], ["Tb", 0.5467, 0.0193, 0.9466], ["O", 0.9242, 0.8581, 0.7053], ["O", 0.0475, 0.1946, 0.5625], ["O", 0.3872, 0.9046, 0.9756], ["Tb", 0.2836, 0.4899, 0.4901], ["Tb", 0.2475, 0.7772, 0.7984], ["Tb", 0.0389, 0.5518, 0.5868], ["N", 0.3633, 0.4186, 0.6801], ["Tb", 0.3324, 0.5115, 0.6146], ["Tb", 0.9823, 0.0744, 0.9449], ["O", 0.6711, 0.5341, 0.8059], ["Tb", 0.4947, 0.2051, 0.8665], ["O", 0.9678, 0.6429, 0.6451], ["O", 0.5396, 0.1369, 0.566], ["N", 0.2074, 0.5829, 0.8112], ["O", 0.8755, 0.0903, 0.7444], ["N", 0.102, 0.0842, 0.4736], ["Tb", 0.2131, 0.6139, 0.8872], ["O", 0.8639, 0.5518, 0.869], ["N", 0.3956, 0.5955, 0.8921], ["O", 0.3631, 0.1345, 0.6981], ["O", 0.9097, 0.9004, 0.9775], ["O", 0.1236, 0.401, 0.7257], ["Tb", 0.966, 0.0384, 0.6807], ["Tb", 0.5485, 0.7649, 0.6124], ["Tb", 0.9953, 0.2547, 0.7554], ["N", 0.4099, 0.8596, 0.4739], ["Tb", 0.2706, 0.5239, 0.7436], ["O", 0.2351, 0.9528, 0.5562], ["O", 0.4109, 0.3572, 0.5769], ["O", 0.5261, 0.0857, 0.4859], ["N", 0.5707, 0.7703, 0.6848], ["O", 0.9566, 0.689, 0.9401], ["O", 0.2154, 0.5003, 0.5529], ["O", 0.3618, 0.3898, 0.789], ["N", 0.5381, 0.986, 0.8791], ["O", 0.8874, 0.333, 0.7058], ["Tb", 0.7606, 0.0238, 0.8763], ["O", 0.8404, 0.3394, 0.7949], ["N", 0.8872, 0.9093, 0.4705], ["Tb", 0.7383, 0.7104, 0.9302], ["O", 0.4452, 0.7708, 0.8182], ["O", 0.8023, 0.8264, 0.8809], ["N", 0.6294, 0.3216, 0.732], ["O", 0.2751, 0.1939, 0.6173], ["N", 0.8355, 0.0389, 0.5531], ["Tb", 0.5356, 0.7539, 0.7502], ["Tb", 0.5356, 0.5223, 0.6903], ["Tb", 0.2109, 0.2905, 0.6749], ["O", 0.6313, 0.893, 0.5348], ["Tb", 0.0094, 0.566, 0.8118], ["O", 0.4634, 0.5817, 0.7506], ["O", 0.5109, 0.5723, 0.6253], ["O", 0.8784, 0.412, 0.4547], ["Tb", 0.2113, 0.2959, 0.5636], ["N", 0.7419, 0.8393, 0.6191], ["O", 0.3564, 0.3896, 0.974], ["Tb", 0.7261, 0.0514, 0.4981], ["O", 0.4242, 0.7518, 0.5553], ["N", 0.2799, 0.2061, 0.8733], ["Tb", 0.7382, 0.3993, 0.8525], ["Tb", 0.7021, 0.5032, 0.6102], ["O", 0.7283, 0.7673, 0.7638], ["N", 0.4556, 0.9508, 0.6184], ["Tb", 0.5256, 0.9677, 0.8093], ["N", 0.7456, 0.0545, 0.9454], ["Tb", 0.8638, 0.2334, 0.5721], ["Tb", 0.694, 0.0248, 0.6058], ["Tb", 0.4756, 0.5343, 0.8255], ["O", 0.6572, 0.3189, 0.6172], ["O", 0.2099, 0.7089, 0.7295], ["O", 0.7156, 0.2042, 0.8533], ["Tb", 0.2314, 0.7591, 0.5518], ["O", 0.0507, 0.2661, 0.9494], ["O", 0.6768, 0.642, 0.5626], ["O", 0.723, 0.9829, 0.8059], ["O", 0.4171, 0.9147, 0.7471], ["O", 0.6786, 0.5346, 0.9534], ["Tb", 0.4504, 0.2644, 0.7459], ["N", 0.4701, 0.2025, 0.9424], ["O", 0.1913, 0.7999, 0.8674], ["Tb", 0.4766, 0.2255, 0.6219], ["O", 0.0904, 0.4583, 0.8717], ["N", 0.7403, 0.534, 0.6782], ["O", 0.2031, 0.688, 0.4856], ["Tb", 0.1125, 0.7568, 0.6736], ["O", 0.1026, 0.1526, 0.7112], ["O", 0.1585, 0.5443, 0.9522], ["N", 0.5157, 0.1515, 0.7963], ["O", 0.9519, 0.7564, 0.8165], ["O", 0.8515, 0.1388, 0.6363], ["O", 0.1237, 0.4146, 0.6283], ["Tb", 0.986, 0.4863, 0.9267], ["Tb", 0.5026, 0.9699, 0.6848], ["Tb", 0.2355, 0.0131, 0.7285], ["O", 0.9831, 0.5735, 0.5199], ["Tb", 0.0017, 0.729, 0.4827], ["Tb", 0.1487, 0.0703, 0.8453], ["N", 0.2972, 0.2887, 0.499]]}, "structure_after_r2scan": {"lattice_angstrom": [[11.336, 0.0, 0.0], [0.0, 11.336, 0.0], [0.0, 0.0, 32.329]], "sites_fractional": [["Ga", 0.9973, 0.9944, 0.4354], ["Ga", 0.221, 0.1775, 0.4595], ["Ga", 0.9694, 0.4711, 0.4168], ["Ga", 0.2883, 0.7668, 0.4436], ["Ga", 0.4667, 0.9767, 0.4417], ["Ga", 0.7714, 0.273, 0.4484], ["Ga", 0.5127, 0.4918, 0.4324], ["Ga", 0.7754, 0.7869, 0.4428], ["As", 0.1401, 0.3656, 0.399], ["As", 0.3598, 0.1198, 0.399], ["As", 0.1334, 0.8648, 0.3961], ["As", 0.3786, 0.6219, 0.3941], ["As", 0.6342, 0.3618, 0.3944], ["As", 0.8722, 0.1312, 0.397], ["As", 0.6275, 0.8837, 0.3982], ["As", 0.8728, 0.6414, 0.3905], ["Ga", 0.0012, 0.2496, 0.3521], ["Ga", 0.2484, 0.9978, 0.3517], ["Ga", 0.0086, 0.7534, 0.3489], ["Ga", 0.2475, 0.4981, 0.3509], ["Ga", 0.4919, 0.2416, 0.3529], ["Ga", 0.7508, 0.0045, 0.352], ["Ga", 0.5056, 0.7537, 0.3521], ["Ga", 0.7477, 0.4995, 0.35], ["As", 0.125, 0.125, 0.3068], ["As", 0.375, 0.375, 0.3068], ["As", 0.125, 0.625, 0.3068], ["As", 0.375, 0.875, 0.3068], ["As", 0.625, 0.125, 0.3068], ["As", 0.875, 0.375, 0.3068], ["As", 0.625, 0.625, 0.3068], ["As", 0.875, 0.875, 0.3068], ["Ga", 0.0, 0.0, 0.263], ["Ga", 0.25, 0.25, 0.263], ["Ga", 0.0, 0.5, 0.263], ["Ga", 0.25, 0.75, 0.263], ["Ga", 0.5, 0.0, 0.263], ["Ga", 0.75, 0.25, 0.263], ["Ga", 0.5, 0.5, 0.263], ["Ga", 0.75, 0.75, 0.263], ["As", 0.125, 0.375, 0.2192], ["As", 0.375, 0.125, 0.2192], ["As", 0.125, 0.875, 0.2192], ["As", 0.375, 0.625, 0.2192], ["As", 0.625, 0.375, 0.2192], ["As", 0.875, 0.125, 0.2192], ["As", 0.625, 0.875, 0.2192], ["As", 0.875, 0.625, 0.2192], ["Ga", 0.0, 0.25, 0.1753], ["Ga", 0.25, 0.0, 0.1753], ["Ga", 0.0, 0.75, 0.1753], ["Ga", 0.25, 0.5, 0.1753], ["Ga", 0.5, 0.25, 0.1753], ["Ga", 0.75, 0.0, 0.1753], ["Ga", 0.5, 0.75, 0.1753], ["Ga", 0.75, 0.5, 0.1753], ["As", 0.125, 0.125, 0.1315], ["As", 0.375, 0.375, 0.1315], ["As", 0.125, 0.625, 0.1315], ["As", 0.375, 0.875, 0.1315], ["As", 0.625, 0.125, 0.1315], ["As", 0.875, 0.375, 0.1315], ["As", 0.625, 0.625, 0.1315], ["As", 0.875, 0.875, 0.1315], ["Ga", 0.005, 0.9961, 0.0862], ["Ga", 0.2475, 0.251, 0.089], ["Ga", 0.9944, 0.5071, 0.0878], ["Ga", 0.2524, 0.7453, 0.0869], ["Ga", 0.4975, 0.0059, 0.0879], ["Ga", 0.7495, 0.2469, 0.087], ["Ga", 0.4998, 0.4998, 0.0858], ["Ga", 0.747, 0.7526, 0.0881], ["As", 0.1274, 0.3849, 0.047], ["As", 0.3619, 0.1225, 0.0442], ["As", 0.1206, 0.8552, 0.0417], ["As", 0.3757, 0.6255, 0.0389], ["As", 0.6111, 0.359, 0.042], ["As", 0.8831, 0.1277, 0.0428], ["As", 0.6284, 0.8851, 0.0446], ["As", 0.8599, 0.6236, 0.0421], ["Ga", 0.9857, 0.2874, 0.0037], ["Ga", 0.2555, 0.9734, 0.0012], ["Ga", 0.9741, 0.7512, 0.9951], ["Ga", 0.2486, 0.4914, 0.9968], ["Ga", 0.4656, 0.2548, 0.9955], ["Ga", 0.7741, 0.9861, 0.9985], ["Ga", 0.4817, 0.7823, 0.002], ["Ga", 0.7482, 0.4718, 0.0018], ["N", 0.7604, 0.6793, 0.4863], ["N", 0.4855, 0.4922, 0.4882], ["O", 0.1023, 0.201, 0.8075], ["O", 0.8792, 0.3942, 0.9816], ["Tb", 0.4636, 0.7642, 0.89], ["Tb", 0.2098, 0.3348, 0.8347], ["Tb", 0.5004, 0.4559, 0.9282], ["O", 0.6194, 0.6589, 0.8807], ["Tb", 0.8059, 0.7924, 0.5531], ["Tb", 0.039, 0.9931, 0.5298], ["Tb", 0.7268, 0.2357, 0.6786], ["Tb", 0.5598, 0.6851, 0.508], ["Tb", 0.9591, 0.4889, 0.693], ["Tb", 0.7621, 0.739, 0.6827], ["Tb", 0.8782, 0.8862, 0.7719], ["N", 0.9795, 0.0046, 0.8825], ["O", 0.6076, 0.0903, 0.6624], ["Tb", 0.7966, 0.4889, 0.5131], ["N", 0.539, 0.3807, 0.8685], ["Tb", 0.4441, 0.9496, 0.5381], ["Tb", 0.9911, 0.8085, 0.8832], ["O", 0.8594, 0.4163, 0.5791], ["N", 0.1399, 0.9264, 0.6682], ["Tb", 0.7467, 0.4528, 0.752], ["Tb", 0.7483, 0.6867, 0.8314], ["Tb", 0.2533, 0.2165, 0.9393], ["Tb", 0.7115, 0.1639, 0.7863], ["N", 0.7264, 0.2479, 0.5039], ["O", 0.1748, 0.0444, 0.9586], ["O", 0.9236, 0.5467, 0.7552], ["Tb", 0.5063, 0.2619, 0.517], ["O", 0.5652, 0.7769, 0.9525], ["O", 0.1366, 0.9338, 0.7876], ["Tb", 0.2538, 0.9864, 0.6165], ["O", 0.2027, 0.6619, 0.6134], ["O", 0.0209, 0.7898, 0.5418], ["Tb", 0.5414, 0.0064, 0.9474], ["O", 0.9194, 0.8437, 0.7069], ["O", 0.0528, 0.1659, 0.5627], ["O", 0.3827, 0.8954, 0.978], ["Tb", 0.2834, 0.4752, 0.4865], ["Tb", 0.2448, 0.7647, 0.7972], ["Tb", 0.0359, 0.5314, 0.5861], ["N", 0.3528, 0.3955, 0.677], ["Tb", 0.3335, 0.496, 0.6128], ["Tb", 0.9809, 0.064, 0.9471], ["O", 0.6624, 0.5215, 0.8085], ["Tb", 0.4876, 0.1875, 0.8663], ["O", 0.967, 0.6217, 0.6423], ["O", 0.5473, 0.1251, 0.567], ["N", 0.2066, 0.5689, 0.8121], ["O", 0.8632, 0.0796, 0.7416], ["N", 0.0989, 0.0771, 0.4711], ["Tb", 0.2074, 0.6033, 0.8871], ["O", 0.8612, 0.5426, 0.8704], ["N", 0.388, 0.5773, 0.8926], ["O", 0.3488, 0.1197, 0.7], ["O", 0.9053, 0.8919, 0.9793], ["O", 0.1136, 0.3862, 0.7241], ["Tb", 0.9571, 0.02, 0.6794], ["Tb", 0.5388, 0.7538, 0.6146], ["Tb", 0.9875, 0.2413, 0.7545], ["N", 0.4065, 0.8471, 0.4723], ["Tb", 0.2634, 0.5048, 0.7433], ["O", 0.2321, 0.9309, 0.5525], ["O", 0.4078, 0.3391, 0.5754], ["O", 0.5206, 0.0726, 0.486], ["N", 0.5642, 0.7809, 0.6854], ["O", 0.9565, 0.6808, 0.9415], ["O", 0.2187, 0.4974, 0.549], ["O", 0.3533, 0.3706, 0.7899], ["N", 0.5372, 0.969, 0.8792], ["O", 0.8775, 0.3255, 0.7063], ["Tb", 0.7614, 0.0132, 0.8781], ["O", 0.833, 0.326, 0.7963], ["N", 0.8884, 0.8968, 0.4677], ["Tb", 0.7345, 0.7002, 0.9329], ["O", 0.4451, 0.7474, 0.8188], ["O", 0.798, 0.8139, 0.8827], ["N", 0.6175, 0.3046, 0.7329], ["O", 0.2718, 0.1747, 0.6156], ["N", 0.8352, 0.0169, 0.5519], ["Tb", 0.5229, 0.7318, 0.7484], ["Tb", 0.5327, 0.4712, 0.6893], ["Tb", 0.1995, 0.2732, 0.6723], ["O", 0.6281, 0.8785, 0.5349], ["Tb", 0.0034, 0.5522, 0.8154], ["O", 0.46, 0.5543, 0.7469], ["O", 0.5103, 0.5621, 0.6278], ["O", 0.8685, 0.4058, 0.4535], ["Tb", 0.2101, 0.2822, 0.5626], ["N", 0.7357, 0.8152, 0.6178], ["O", 0.354, 0.3792, 0.9752], ["Tb", 0.7238, 0.0344, 0.4969], ["O", 0.4219, 0.7382, 0.5549], ["N", 0.2748, 0.1875, 0.8735], ["Tb", 0.7318, 0.3872, 0.8553], ["Tb", 0.7078, 0.5003, 0.6147], ["O", 0.7154, 0.7638, 0.766], ["N", 0.444, 0.9409, 0.6179], ["Tb", 0.5359, 0.9411, 0.81], ["N", 0.7393, 0.0447, 0.9469], ["Tb", 0.8718, 0.2092, 0.571], ["Tb", 0.6882, 0.0052, 0.6046], ["Tb", 0.4636, 0.5178, 0.8256], ["O", 0.6227, 0.3346, 0.6343], ["O", 0.2012, 0.6871, 0.7284], ["O", 0.7088, 0.1921, 0.8548], ["Tb", 0.229, 0.7337, 0.5493], ["O", 0.0456, 0.2558, 0.9508], ["O", 0.6789, 0.6145, 0.5593], ["O", 0.7312, 0.9733, 0.8084], ["O", 0.3928, 0.8891, 0.7498], ["O", 0.6822, 0.5175, 0.9522], ["Tb", 0.4388, 0.2401, 0.7488], ["N", 0.465, 0.1916, 0.9423], ["O", 0.1925, 0.7933, 0.8666], ["Tb", 0.4691, 0.2074, 0.6231], ["O", 0.0856, 0.4425, 0.8731], ["N", 0.7411, 0.5367, 0.6837], ["O", 0.1971, 0.673, 0.4814], ["Tb", 0.1101, 0.737, 0.6713], ["O", 0.089, 0.1359, 0.7095], ["O", 0.1559, 0.5317, 0.9527], ["N", 0.5133, 0.1257, 0.7963], ["O", 0.9471, 0.7425, 0.819], ["O", 0.8424, 0.1243, 0.634], ["O", 0.1336, 0.3894, 0.6196], ["Tb", 0.9808, 0.4766, 0.9288], ["Tb", 0.4848, 0.9613, 0.6861], ["Tb", 0.2187, 0.9944, 0.7284], ["O", 0.9714, 0.5569, 0.5204], ["Tb", 0.9951, 0.7099, 0.4813], ["Tb", 0.145, 0.0475, 0.8453], ["N", 0.2977, 0.2757, 0.4968]]}, "definitions": "The barrier for holes is the channel's valence edge less the insulator's, and that for electrons is the insulator's conduction edge less the channel's. By our own rule, the glass's valence edge passes over one filled level for every 20 anions, which in oxides usually puts it 0.2 to 0.7 eV under the highest, and with nitrogen can put it further. Its conduction edge passes over up to as many empty levels that are spread over fewer than ten atoms.", "run_times": ["r²SCAN and HSE06 on the channel's crystal in our DFT code (8 atoms): 46 s on 16 vCPUs (Intel Xeon).", "melt, quench and vibrations of the glass with PET-MAD, 6 runs (99 atoms): 1,347 to 2,157 s each on 4 vCPUs (AMD EPYC).", "r²SCAN relaxation of the glass in our DFT code, 6 runs (99 atoms): 124 to 620 s each on 16 vCPUs (AMD EPYC, Intel Xeon).", "levels of the glass in our DFT code, once with HSE06 and twice with dielectric-dependent PBE0, 6 runs (99 atoms): 419 to 729 s each on 16 vCPUs (Intel Xeon).", "melt and quench of the insulator on the channel with PET-MAD, 10 runs (223 atoms): 815 to 1,514 s each on 16 vCPUs (AMD EPYC).", "r²SCAN relaxation of the stack in our DFT code, 10 runs (223 atoms): 268 to 580 s each on 16 vCPUs (AMD EPYC, Intel Xeon)."]}